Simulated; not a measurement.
{"material": "monolayer HfS₂ on Ti₂CCl₂", "family": "contacts to monolayer semiconductors", "design": {"channel": "HfS2", "contact": "Ti2CCl2", "face": null}, "system": "monolayer HfS₂ on Ti₂CCl₂", "channel": "HfS₂", "contact": "Ti₂CCl₂", "contact_structure": "chlorine-ended MXene", "contact_face": "(0001)", "method": "One unstrained sheet on a slab of the contact, relaxed in r²SCAN+rVV10 by our DFT code, with 0.1 eV of Gaussian smearing, from a structure that the learned potential PET-MAD had chosen and relaxed. The free sheet's HSE06 band edges, with spin–orbit shifts from r²SCAN in VASP, are placed by the electrostatic potential at the sheet's innermost atoms. The values are the cells' weighted mean.", "check_against_measurements": {"summary": "Against published spectra of 18 monolayers on clean conductors (such as those of Bruix et al.), hole barriers were 0.20 eV off (root mean square, and 0.64 at worst), and the change from one channel to another 0.13 eV off, while three monolayer transistors' electron barriers (Xing et al. and Liu et al.) were 0.16 to 0.63 eV under the calculated ones. The change from one contact to another is much less sure: in those spectra it was 0.23 eV off, no better than predicting no change (0.20), and in devices, mostly of thicker flakes that were calculated as one sheet, it was 0.34 eV off against 0.42, a gain that rests on one laboratory's series, with only 5 of 14 large calculated changes measured at half their size or more. One more measured contact gave no result, as its relaxation didn't settle. A later comparison, with one spectrum each of MoSSe, WSSe, PtTe₂, phosphorene, arsenene and PbI₂ (such as that of Sakano et al.), was worse: their hole barriers were 0.38 eV off (0.73 for phosphorene), and a change of channel 0.41 eV, against 0.73 for predicting none. Beyond those, only the dichalcogenides of Mo and W, PtSe₂, InSe and GaSe were compared. The other properties, the metallic compounds and most of the other contacts weren't.", "properties": {"electron barrier": {"bar": "missed, with an error of 0.23 eV in a change of contact in spectra, against 0.20 for predicting no change, though it met the bar in devices and, over all the spectra, for a change of channel", "least_change_taken_as_resolved": "0.45 eV"}, "hole barrier": {"bar": "missed, with an error of 0.23 eV in a change of contact in spectra, against 0.20 for predicting no change, though it met the bar in devices and, over all the spectra, for a change of channel", "least_change_taken_as_resolved": "0.45 eV"}}, "failed": {"a barrier's change between two contacts, against spectra": "an error in a change of 0.23 eV, against a bar of 0.40 and 0.20 for predicting no change, though it beat that against devices"}}, "limits": "This is an ideal, clean and static contact to an undoped sheet, unlike a metal that is evaporated straight onto one. The free sheet's edges are moved rigidly, which leaves out the contact's screening of the gap and the mixing of their states. Barriers read from transistors can be far lower. Only pure Fe, Co and Ni have spin, and no charge density wave is looked for, though a contact's free top layer can relax into one. The sheet can shift one thin slab's work function by up to about 0.3 eV.", "definitions": "The electron barrier is the sheet's conduction edge less the Fermi level, and the hole barrier the Fermi level less its valence edge. The spacing is between the two facing planes of atoms. The work of separation parts the two without letting either relax.", "free_sheet": {"structure": "1T", "lattice_A": [3.633, 3.633], "ionisation_energy_eV": 6.946, "electron_affinity_eV": 4.893}, "values": {"electron_barrier_eV": 0.253, "hole_barrier_eV": 1.8, "work_function_of_slab_underside_eV": 4.638, "vacuum_level_change_on_adding_sheet_eV": 0.502, "rigid_work_of_separation_J_per_m2": 0.24, "spacing_between_outer_planes_A": 3.313}, "cells": [{"contact_thickness": "2 layers", "contact_strains": [-0.0033, -0.0033], "area_A2": 80.02, "weight": 1, "values": {"electron_barrier_eV": 0.253, "hole_barrier_eV": 1.8, "work_function_of_slab_underside_eV": 4.638, "vacuum_level_change_on_adding_sheet_eV": 0.502, "rigid_work_of_separation_J_per_m2": 0.24, "spacing_between_outer_planes_A": 3.313}, "largest_force_eV_per_A": 0.008, "structure_from_learned_potential": {"cell_A": [[-1.817, 9.439, 0.0], [-7.266, -6.293, 0.0], [0.0, 0.0, 34.546]], "symbols": ["Hf", "S", "S", "Hf", "S", "S", "Hf", "S", "S", "Hf", "S", "S", "Hf", "S", "S", "Hf", "S", "S", "Hf", "S", "S", "Cl", "Cl", "Cl", "Cl", "Cl", "Cl", "Cl", "Cl", "Cl", "Ti", "Ti", "Ti", "Ti", "Ti", "Ti", "Ti", "Ti", "Ti", "C", "C", "C", "C", "C", "C", "C", "C", "C", "Ti", "Ti", "Ti", "Ti", "Ti", "Ti", "Ti", "Ti", "Ti", "Cl", "Cl", "Cl", "Cl", "Cl", "Cl", "Cl", "Cl", "Cl", "Cl", "Cl", "Cl", "Cl", "Cl", "Cl", "Cl", "Cl", "Cl", "Ti", "Ti", "Ti", "Ti", "Ti", "Ti", "Ti", "Ti", "Ti", "C", "C", "C", "C", "C", "C", "C", "C", "C", "Ti", "Ti", "Ti", "Ti", "Ti", "Ti", "Ti", "Ti", "Ti", "Cl", "Cl", "Cl", "Cl", "Cl", "Cl", "Cl", "Cl", "Cl"], "positions_A": [[-11.398, -0.949, 26.111], [-11.4, 1.153, 27.539], [-9.585, 0.101, 24.672], [-13.214, 2.199, 26.105], [-13.216, 4.295, 27.544], [-11.392, 3.249, 24.672], [-9.581, 2.198, 26.113], [-9.578, 4.296, 27.546], [-7.761, 3.249, 24.673], [-11.398, 5.343, 26.121], [-11.399, 7.448, 27.544], [-9.581, 6.394, 24.686], [-5.949, 2.199, 26.115], [-5.946, 4.3, 27.544], [-4.13, 3.241, 24.677], [-7.763, 5.346, 26.115], [-7.762, 7.449, 27.54], [-5.947, 6.395, 24.668], [-9.582, 8.493, 26.113], [-9.582, 10.592, 27.544], [-7.767, 9.547, 24.671], [-1.203, 6.292, 21.333], [-3.63, 4.204, 21.333], [-0.611, 3.142, 21.319], [-6.057, 2.098, 21.338], [-3.036, 1.056, 21.334], [-0.009, -0.001, 21.335], [-5.45, -1.058, 21.335], [-4.24, 7.343, 21.34], [-6.667, 5.238, 21.336], [-2.423, 7.692, 19.676], [-4.846, 5.597, 19.676], [-1.817, 4.548, 19.67], [-7.269, 3.496, 19.676], [-4.241, 2.452, 19.675], [-1.216, 1.396, 19.67], [-6.659, 0.35, 19.675], [-3.634, -0.698, 19.676], [-6.055, -2.798, 19.671], [-3.028, 5.945, 18.558], [-5.451, 3.848, 18.56], [-2.423, 2.799, 18.557], [-7.872, 1.748, 18.56], [-4.843, 0.701, 18.559], [-1.818, -0.351, 18.557], [-7.265, -1.398, 18.557], [-4.239, -2.446, 18.558], [-6.663, -4.546, 18.557], [-1.211, 6.296, 17.444], [-3.635, 4.199, 17.444], [-0.606, 3.149, 17.442], [-6.056, 2.101, 17.446], [-3.029, 1.052, 17.444], [-0.0, 0.001, 17.444], [-5.449, -1.046, 17.444], [-4.239, 7.344, 17.445], [-6.662, 5.246, 17.444], [-2.422, 7.691, 15.781], [-4.844, 5.594, 15.781], [-1.817, 4.545, 15.781], [-7.266, 3.496, 15.781], [-4.239, 2.447, 15.781], [-1.211, 1.398, 15.781], [-6.661, 0.35, 15.781], [-3.633, -0.699, 15.781], [-6.055, -2.797, 15.781], [-1.211, 6.293, 12.563], [-3.633, 4.195, 12.563], [-0.606, 3.146, 12.563], [-6.055, 2.098, 12.563], [-3.028, 1.049, 12.563], [0.0, 0.0, 12.563], [-5.45, -1.049, 12.563], [-4.239, 7.342, 12.563], [-6.661, 5.244, 12.563], [-2.422, 7.691, 10.895], [-4.844, 5.594, 10.895], [-1.817, 4.545, 10.895], [-7.266, 3.496, 10.895], [-4.239, 2.447, 10.895], [-1.211, 1.398, 10.895], [-6.661, 0.35, 10.895], [-3.633, -0.699, 10.895], [-6.055, -2.797, 10.895], [-3.028, 5.943, 9.783], [-5.45, 3.846, 9.783], [-2.422, 2.797, 9.783], [-7.872, 1.748, 9.783], [-4.844, 0.699, 9.783], [-1.817, -0.35, 9.783], [-7.266, -1.398, 9.783], [-4.239, -2.447, 9.783], [-6.661, -4.545, 9.783], [-1.211, 6.293, 8.668], [-3.633, 4.195, 8.668], [-0.606, 3.146, 8.668], [-6.055, 2.098, 8.668], [-3.028, 1.049, 8.668], [0.0, 0.0, 8.668], [-5.45, -1.049, 8.668], [-4.239, 7.342, 8.668], [-6.661, 5.244, 8.668], [-2.422, 7.691, 7.0], [-4.844, 5.594, 7.0], [-1.817, 4.545, 7.0], [-7.266, 3.496, 7.0], [-4.239, 2.447, 7.0], [-1.211, 1.398, 7.0], [-6.661, 0.35, 7.0], [-3.633, -0.699, 7.0], [-6.055, -2.797, 7.0]]}, "structure_after_dft": {"cell_A": [[-1.817, 9.439, 0.0], [-7.266, -6.293, 0.0], [0.0, 0.0, 34.546]], "symbols": ["Hf", "S", "S", "Hf", "S", "S", "Hf", "S", "S", "Hf", "S", "S", "Hf", "S", "S", "Hf", "S", "S", "Hf", "S", "S", "Cl", "Cl", "Cl", "Cl", "Cl", "Cl", "Cl", "Cl", "Cl", "Ti", "Ti", "Ti", "Ti", "Ti", "Ti", "Ti", "Ti", "Ti", "C", "C", "C", "C", "C", "C", "C", "C", "C", "Ti", "Ti", "Ti", "Ti", "Ti", "Ti", "Ti", "Ti", "Ti", "Cl", "Cl", "Cl", "Cl", "Cl", "Cl", "Cl", "Cl", "Cl", "Cl", "Cl", "Cl", "Cl", "Cl", "Cl", "Cl", "Cl", "Cl", "Ti", "Ti", "Ti", "Ti", "Ti", "Ti", "Ti", "Ti", "Ti", "C", "C", "C", "C", "C", "C", "C", "C", "C", "Ti", "Ti", "Ti", "Ti", "Ti", "Ti", "Ti", "Ti", "Ti", "Cl", "Cl", "Cl", "Cl", "Cl", "Cl", "Cl", "Cl", "Cl"], "positions_A": [[-11.397, -0.945, 26.016], [-11.397, 1.152, 27.452], [-9.582, 0.101, 24.58], [-13.212, 2.201, 26.013], [-13.212, 4.294, 27.457], [-11.392, 3.249, 24.578], [-9.579, 2.2, 26.016], [-9.578, 4.295, 27.457], [-7.757, 3.252, 24.58], [-11.397, 5.346, 26.026], [-11.4, 7.446, 27.458], [-9.578, 6.398, 24.596], [-5.946, 2.201, 26.024], [-5.944, 4.3, 27.458], [-4.13, 3.242, 24.583], [-7.761, 5.347, 26.024], [-7.758, 7.448, 27.456], [-5.947, 6.397, 24.576], [-9.579, 8.495, 26.026], [-9.581, 10.593, 27.459], [-7.768, 9.546, 24.58], [-1.202, 6.292, 21.266], [-3.628, 4.203, 21.265], [-0.607, 3.145, 21.249], [-6.055, 2.098, 21.277], [-3.033, 1.056, 21.268], [-0.007, 0.0, 21.27], [-5.448, -1.056, 21.269], [-4.238, 7.343, 21.279], [-6.665, 5.238, 21.271], [-2.422, 7.691, 19.597], [-4.845, 5.595, 19.597], [-1.816, 4.546, 19.59], [-7.267, 3.495, 19.597], [-4.24, 2.449, 19.596], [-1.213, 1.398, 19.592], [-6.659, 0.35, 19.596], [-3.633, -0.699, 19.597], [-6.054, -2.798, 19.592], [-3.028, 5.945, 18.505], [-5.451, 3.847, 18.507], [-2.423, 2.798, 18.503], [-7.872, 1.747, 18.507], [-4.843, 0.7, 18.507], [-1.817, -0.351, 18.506], [-7.265, -1.398, 18.504], [-4.238, -2.447, 18.506], [-6.661, -4.546, 18.504], [-1.21, 6.294, 17.418], [-3.634, 4.196, 17.418], [-0.605, 3.146, 17.416], [-6.055, 2.098, 17.42], [-3.028, 1.049, 17.418], [0.0, -0.001, 17.419], [-5.449, -1.048, 17.419], [-4.239, 7.342, 17.42], [-6.661, 5.244, 17.419], [-2.422, 7.691, 15.742], [-4.844, 5.594, 15.742], [-1.817, 4.545, 15.742], [-7.266, 3.496, 15.742], [-4.239, 2.447, 15.742], [-1.211, 1.398, 15.742], [-6.661, 0.35, 15.742], [-3.633, -0.699, 15.742], [-6.055, -2.797, 15.742], [-1.211, 6.293, 12.635], [-3.633, 4.195, 12.635], [-0.606, 3.146, 12.635], [-6.055, 2.098, 12.635], [-3.028, 1.049, 12.635], [0.0, 0.0, 12.635], [-5.45, -1.049, 12.635], [-4.239, 7.342, 12.635], [-6.661, 5.244, 12.635], [-2.422, 7.691, 10.959], [-4.844, 5.594, 10.959], [-1.817, 4.545, 10.959], [-7.266, 3.496, 10.959], [-4.239, 2.447, 10.959], [-1.211, 1.398, 10.959], [-6.661, 0.35, 10.959], [-3.633, -0.699, 10.959], [-6.055, -2.797, 10.959], [-3.028, 5.943, 9.872], [-5.45, 3.846, 9.872], [-2.422, 2.797, 9.872], [-7.872, 1.748, 9.872], [-4.844, 0.699, 9.872], [-1.817, -0.35, 9.872], [-7.266, -1.398, 9.872], [-4.239, -2.447, 9.872], [-6.661, -4.545, 9.872], [-1.211, 6.293, 8.785], [-3.633, 4.195, 8.785], [-0.606, 3.146, 8.785], [-6.055, 2.098, 8.785], [-3.028, 1.049, 8.785], [0.0, 0.0, 8.785], [-5.45, -1.049, 8.785], [-4.239, 7.342, 8.785], [-6.661, 5.244, 8.785], [-2.422, 7.691, 7.107], [-4.844, 5.594, 7.107], [-1.817, 4.545, 7.107], [-7.266, 3.496, 7.107], [-4.239, 2.447, 7.107], [-1.211, 1.398, 7.107], [-6.661, 0.35, 7.107], [-3.633, -0.699, 7.107], [-6.055, -2.797, 7.107]]}}], "notes_on_the_results": {"notes": ["in the slab's own method the sheet's conduction edge lies at +0.07 eV from the Fermi level, so with 0.1 eV of smearing electrons enter that band and hold the Fermi level there; the electron barrier uses HSE06's edge with its spin–orbit shift, which lies at +0.19 eV from that one"]}, "run_times": ["starting structure from the learned potential PET-MAD (111 atoms): 50 s on 16 vCPUs (AMD EPYC).", "r²SCAN+rVV10 relaxation in our DFT code (111 atoms): 217 s on 60 vCPUs (AMD EPYC).", "r²SCAN+rVV10 single point in our DFT code (111 atoms): 299 s on 60 vCPUs (AMD EPYC).", "r²SCAN+rVV10 single points on the whole and its two parts in our DFT code (111 atoms): 97 s on 60 vCPUs (AMD EPYC)."]}